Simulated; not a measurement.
{"formula": "Ra3MgTa2O9", "space_group": "P-3m1", "property": "electric field gradients and quadrupole couplings", "method": {"name": "r²SCAN", "program": "dft", "known_error": "In our tests on 74 crystals, 83 quadrupole couplings of various elements lay typically 10% from the measured ones, and within 25% four times in five, though small ones can be far off."}, "notes": ["The gradients are for atoms at rest. Vzz is the tensor's principal value of largest size. A coupling is the size of eQVzz/h, for the isotope's tabulated quadrupole moment Q (Stone, IAEA, INDC(NDS)-0833, 2021). A site's number counts its element's sites in the structure's order.", "Spin–orbit coupling is left out, which can move the gradients at and beside Ta. In our tests it moved some heavy elements' by next to nothing, and Bi's in Bi₂Se₃ by over half.", "We haven't compared a gradient at Ra1 and Ra2 with measurement, so the known error doesn't cover it.", "The remaining notes are on the crystal's structure and ground state.", "Nearly all the compounds of Ra from which the hull is built are copies of like elements' compounds, so a missing competing phase is likelier than usual.", "In a wide-gap oxide of Ti, V, Nb, Ta, Mo or W, the gap in r²SCAN is typically 0 to 15% below the measured edge of absorption, by our tests.", "With spin–orbit coupling a gap in r²SCAN is usually too narrow, so it needn't be nearer the real one than the gap without."], "structure": {"cell": {"a": 5.863, "c": 7.201}, "sites": [["Ra", "1a", 0, 0, 0], ["Ra", "2d", "1/3", "2/3", 0.3357], ["Mg", "1b", 0, 0, 0.5], ["Ta", "2d", "1/3", "2/3", 0.8242], ["O", "3e", 0.5, 0, 0], ["O", "6i", 0.1738, 0.8262, 0.6774]], "relaxed_in": "r²SCAN", "starting_structure": "a guess, made by putting other elements into another crystal's structure, with its cell estimated from like compounds, by learned potentials and a fit to DFT's volumes"}, "values": {"sites": {"Ra1": {"Vzz_1e21_V_per_m2": 0.35, "asymmetry": 0.0}, "Ra2": {"Vzz_1e21_V_per_m2": 0.37, "asymmetry": 0.0}, "Mg": {"Vzz_1e21_V_per_m2": -0.13, "asymmetry": 0.0, "Vzz_axis": "along c", "isotope": "25Mg", "quadrupole_coupling_size_MHz": 0.624, "highest_NQR_line_MHz": 0.187}, "Ta": {"Vzz_1e21_V_per_m2": 3.26, "asymmetry": 0.0, "isotope": "181Ta", "quadrupole_coupling_size_MHz": 250, "highest_NQR_line_MHz": 53.5}, "O1": {"Vzz_1e21_V_per_m2": 3.07, "asymmetry": 0.07, "isotope": "17O", "quadrupole_coupling_size_MHz": 1.9, "highest_NQR_line_MHz": 0.57}, "O2": {"Vzz_1e21_V_per_m2": 1.27, "asymmetry": 0.03, "isotope": "17O", "quadrupole_coupling_size_MHz": 0.785, "highest_NQR_line_MHz": 0.236}}}, "ground_state": {"method": "r²SCAN", "program": "dft", "energy_above_hull_meV_per_atom": 0, "magnetic_order": "none"}, "run_times": {"this_property": ["r²SCAN single point with electric field gradients (15 atoms, 240 k-points): 30 s on 4 vCPUs (Intel Xeon)."]}}